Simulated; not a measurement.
{"material": "amorphous SiO₂/largely crystalline HfO₂ with an oxide layer of 50% Ba and 50% In, at 3.6×10¹⁴ cations/cm²", "family": "thinner and thicker dipole layers between amorphous silica and largely crystalline hafnia", "design": {"dopant": "Ba", "codopant": "In", "share": 50, "cations": 4}, "added_cations_1e14_per_cm2": {"Ba": 1.81, "In": 1.81}, "method": "Learned potentials made this structure. NEP89 quenched the two films, and PET-MAD relaxed them, and then, with every mass set to 25 u, melted the middle of the stack at 5000 K, held it at 3200 K for 4.5 ps, cooled it to 1400 K in 9 ps and then to 100 K, and relaxed it. r²SCAN at 500 eV (PAW, Γ point, dipole correction) then relaxed it for up to 12 steps, towards 0.12 eV/Å. Atoms tagged 0 stayed where the potentials put them, and those tagged 2 moved as one body. The undoped stacks' and crystalline oxides' values were calculated beforehand in the DFT code, with the same PAW files. A threshold shift is the vacuum step of a blank, which is the same stack with a layer of HfO₂, less this stack's. The blank's layer has as many cations as this one. What HSE06 adds to the blank is taken from a blank with eight. No cell was tested for whether bonds still join the silica to the hafnia.", "check_against_measurements": "At this dose the method failed its check. With La, Al and Y, mean shifts from the blank were 0.165 V off, where predicting no shift gives 0.166, though the three came out in the measured order. From the stack with no layer, which wasn't the check's zero, they were 0.05 V off. The measured values were interpolated or scaled from other doses, and the other elements and quantities are unchecked at this one. No measured shift was compared for Ba. No measured shift was compared for In.", "limits": "There is no silicon channel, gate metal or fixed charge, and the layer was put at the interface by hand. The potentials have no explicit long-range electrostatics. PET-MAD's energies favour large dipoles more than r²SCAN's do, so it probably exaggerates differences between layers. The slab's free faces can set its gap. The melt's height is fixed by an assumed volume for each oxide, which the added thickness mostly repeats.", "note": "This is one small glass. Its step scatters from glass to glass by 0.6 to 1.2 V, depending on the layer, so only the mean of many is a prediction. A state's shares are as the DFT code divides it among the atoms, and another division would give other shares.", "zero_of_the_shifts": "The blank only adds HfO₂ to HfO₂, which should shift nothing, yet its vacuum step lies 0.21 ± 0.05 V from that of the stack with no layer, for an unknown cause. So the zero of these shifts is unsure by about that much, and those from the blank were mostly more negative than the measured ones.", "threshold_shift_of_all_cells_V": {"mean": -0.468, "standard_error": 0.082, "cells": 128, "mean_from_the_stack_with_no_layer": -0.255}, "r2SCAN": {"vacuum_step_hafnia_less_silica_eV": -1.047, "slab_gap_eV": 2.578, "highest_filled_state_shares": {"O": 0.92, "Si": 0.04, "Hf": 0.0, "In": 0.0, "Ba": 0.03}, "lowest_empty_state_shares": {"O": 0.47, "Si": 0.0, "Hf": 0.08, "In": 0.45, "Ba": 0.0}, "threshold_shift_V": -0.591, "largest_force_left_eV_per_angstrom": 0.115, "dopants": {"Ba": {"effective_coordination_number": 6.75, "oxygen_bond_angstrom": 2.842, "share_of_its_oxygens_on_Si": 0.67, "share_of_its_oxygens_on_Hf": 0.47}, "In": {"effective_coordination_number": 4.66, "oxygen_bond_angstrom": 2.144, "share_of_its_oxygens_on_Si": 0.3, "share_of_its_oxygens_on_Hf": 0.8}}, "Si_O_Si_bridges": 43, "oxygens_on_one_Si": 10, "O_O_bonds": 0}, "HSE06_on_that_structure": {"vacuum_step_hafnia_less_silica_eV": -1.146, "slab_gap_eV": 3.684}, "structure_from_the_learned_potentials": {"cell_angstrom": [10.5, 10.5, 28.0], "elements": "O O Si O Si O Si O O O O Si O Si O O Si O O O O O O Si O O O O Si O O O Si Si Si O O Si O O Si O Si O O Si Si O O Si O Si Si O Si Si O O O O O O O O O O O Si O O Si Si O O Hf Hf O O O Hf Hf O O O O Hf Hf O Hf O Hf Hf O O O O O O O Hf Hf O O O O O O O O O Hf Hf O O O Hf Hf O O Hf O Hf O O O O Hf O Hf Hf O Hf Hf O O O O O Hf O Hf O O O O O O O In Ba Ba O In", "tags": "000011001110110101010000001100001000010110110011101011110100011001001010111221221112122122212111212211112111122112121222212221112221122212121221111111111", "positions_angstrom": [[2.664, 7.051, 7.504], [5.564, 3.476, 7.975], [6.219, 0.589, 7.005], [2.446, 10.055, 8.915], [4.212, 4.312, 11.684], [7.195, 10.028, 10.395], [6.163, 3.412, 6.474], [1.375, 8.033, 5.471], [5.359, 8.396, 11.601], [6.488, 6.656, 9.946], [9.398, 9.986, 16.66], [8.824, 4.387, 7.292], [2.67, 4.704, 11.505], [5.328, 1.836, 12.927], [7.292, 1.156, 8.117], [8.946, 6.43, 12.989], [5.41, 6.345, 5.981], [3.926, 7.072, 9.878], [6.736, 7.254, 5.672], [9.624, 0.062, 9.403], [0.376, 8.959, 7.722], [8.032, 5.595, 7.972], [9.531, 3.603, 8.533], [0.558, 3.048, 8.555], [3.46, 4.846, 8.553], [6.916, 9.828, 6.27], [4.372, 3.173, 12.84], [5.01, 5.746, 11.935], [0.179, 8.973, 6.124], [4.008, 6.889, 5.287], [3.392, 2.081, 8.575], [5.607, 4.732, 5.657], [1.292, 3.847, 11.459], [7.649, 8.38, 6.462], [3.836, 6.4, 8.431], [9.908, 4.815, 6.152], [5.872, 1.86, 6.008], [0.026, 9.57, 15.546], [5.21, 6.528, 7.58], [0.754, 8.888, 10.504], [8.119, 2.729, 11.907], [7.77, 8.082, 8.073], [5.208, 6.988, 10.846], [8.948, 6.58, 10.278], [9.162, 8.438, 5.825], [3.307, 0.58, 7.953], [7.837, 6.766, 9.065], [5.942, 2.178, 16.805], [8.118, 4.328, 11.575], [0.934, 4.253, 6.046], [0.143, 4.975, 11.612], [4.21, 3.451, 8.839], [8.09, 0.644, 9.502], [7.129, 9.485, 13.049], [0.747, 9.654, 9.145], [6.259, 9.779, 11.746], [0.987, 2.714, 5.425], [4.744, 3.535, 10.373], [1.383, 4.032, 7.576], [1.86, 5.415, 5.413], [4.829, 0.07, 7.701], [1.121, 3.056, 10.047], [8.086, 1.93, 10.507], [2.594, 0.757, 6.498], [7.766, 3.491, 6.493], [6.814, 2.424, 12.831], [0.278, 0.039, 5.617], [2.464, 6.873, 5.884], [5.221, 0.562, 11.921], [0.528, 1.597, 7.806], [9.146, 5.595, 11.599], [1.073, 1.298, 6.276], [6.761, 5.098, 17.826], [8.508, 5.636, 16.197], [4.831, 5.251, 18.275], [2.491, 8.813, 22.292], [1.021, 8.816, 20.899], [1.369, 2.749, 12.612], [8.991, 8.824, 20.692], [2.493, 1.812, 22.292], [5.616, 8.74, 18.262], [0.154, 10.487, 18.941], [3.509, 1.109, 16.742], [1.345, 0.065, 22.713], [5.358, 0.067, 19.054], [2.492, 5.31, 22.29], [10.409, 3.563, 21.177], [5.684, 4.194, 15.3], [7.746, 5.315, 22.276], [3.79, 7.062, 22.662], [5.155, 7.064, 21.186], [9.38, 1.508, 17.525], [3.789, 0.063, 22.667], [4.409, 6.569, 16.698], [6.043, 9.291, 16.348], [0.323, 0.343, 14.58], [8.992, 1.814, 20.694], [10.336, 4.561, 18.059], [1.024, 5.312, 20.894], [5.153, 0.064, 21.189], [1.303, 4.134, 16.697], [4.862, 1.307, 14.415], [2.229, 2.956, 15.207], [1.335, 9.212, 16.458], [3.738, 8.818, 20.706], [5.016, 7.045, 19.133], [7.508, 7.85, 18.196], [5.25, 3.413, 19.128], [10.076, 8.287, 14.688], [6.267, 8.815, 20.893], [5.156, 3.563, 21.186], [7.352, 3.723, 16.292], [0.803, 2.094, 17.366], [6.269, 1.812, 20.9], [8.835, 2.327, 15.776], [10.41, 7.064, 21.175], [8.767, 5.72, 18.322], [9.042, 7.067, 22.644], [6.599, 0.062, 22.711], [7.744, 8.815, 22.278], [8.995, 5.316, 20.691], [2.833, 7.635, 16.252], [1.345, 3.564, 22.713], [9.04, 0.067, 22.655], [3.741, 1.811, 20.706], [8.075, 2.933, 18.181], [0.275, 2.37, 14.2], [9.991, 7.233, 18.883], [7.747, 1.813, 22.282], [10.407, 0.067, 21.179], [3.789, 3.559, 22.662], [4.479, 10.2, 15.673], [6.413, 1.782, 18.703], [6.269, 5.315, 20.892], [6.6, 3.567, 22.707], [1.348, 7.061, 22.708], [3.632, 9.124, 17.479], [9.04, 3.565, 22.648], [9.051, 9.043, 18.573], [3.741, 5.31, 20.706], [4.148, 2.909, 15.787], [1.023, 1.815, 20.897], [6.601, 7.066, 22.706], [7.95, 0.317, 18.567], [0.062, 4.205, 14.996], [1.424, 6.179, 16.062], [3.317, 4.15, 17.267], [3.674, 8.634, 14.764], [1.955, 0.278, 17.844], [9.667, 9.482, 12.217], [6.466, 7.265, 14.478], [9.334, 2.23, 12.824], [10.039, 6.204, 14.833]]}, "structure_after_r2SCAN": {"cell_angstrom": [10.5, 10.5, 28.0], "elements": "O O Si O Si O Si O O O O Si O Si O O Si O O O O O O Si O O O O Si O O O Si Si Si O O Si O O Si O Si O O Si Si O O Si O Si Si O Si Si O O O O O O O O O O O Si O O Si Si O O Hf Hf O O O Hf Hf O O O O Hf Hf O Hf O Hf Hf O O O O O O O Hf Hf O O O O O O O O O Hf Hf O O O Hf Hf O O Hf O Hf O O O O Hf O Hf Hf O Hf Hf O O O O O Hf O Hf O O O O O O O In Ba Ba O In", "tags": "000011001110110101010000001100001000010110110011101011110100011001001010111221221112122122212111212211112111122112121222212221112221122212121221111111111", "positions_angstrom": [[2.664, 7.051, 7.504], [5.564, 3.476, 7.975], [6.219, 0.589, 7.005], [2.446, 10.055, 8.915], [4.28, 4.415, 11.637], [7.258, 10.087, 10.37], [6.163, 3.412, 6.474], [1.375, 8.033, 5.471], [5.401, 8.5, 11.527], [6.542, 6.685, 9.956], [9.605, 10.236, 16.477], [8.824, 4.387, 7.292], [2.748, 4.811, 11.414], [5.46, 1.975, 12.789], [7.292, 1.156, 8.117], [9.065, 6.57, 12.884], [5.41, 6.345, 5.981], [3.963, 7.113, 9.853], [6.736, 7.254, 5.672], [9.671, 0.071, 9.364], [0.376, 8.959, 7.722], [8.032, 5.595, 7.972], [9.531, 3.603, 8.533], [0.558, 3.048, 8.555], [3.46, 4.846, 8.553], [6.916, 9.828, 6.27], [4.488, 3.318, 12.825], [5.063, 5.842, 11.907], [0.179, 8.973, 6.124], [4.008, 6.889, 5.287], [3.392, 2.081, 8.575], [5.607, 4.732, 5.657], [1.377, 3.944, 11.392], [7.649, 8.38, 6.462], [3.836, 6.4, 8.431], [9.908, 4.815, 6.152], [5.872, 1.86, 6.008], [0.256, 9.792, 15.405], [5.21, 6.528, 7.58], [0.756, 8.889, 10.507], [8.269, 2.855, 11.791], [7.77, 8.082, 8.073], [5.252, 7.074, 10.814], [9.04, 6.67, 10.186], [9.162, 8.438, 5.825], [3.307, 0.58, 7.953], [7.869, 6.782, 9.049], [6.145, 2.54, 16.632], [8.246, 4.444, 11.442], [0.934, 4.253, 6.046], [0.255, 5.094, 11.528], [4.21, 3.451, 8.839], [8.149, 0.673, 9.467], [7.139, 9.633, 13.022], [0.758, 9.642, 9.144], [6.293, 9.878, 11.698], [0.987, 2.714, 5.425], [4.78, 3.559, 10.36], [1.383, 4.032, 7.576], [1.86, 5.415, 5.413], [4.829, 0.07, 7.701], [1.155, 3.085, 10.027], [8.232, 1.979, 10.438], [2.594, 0.757, 6.498], [7.766, 3.491, 6.493], [6.933, 2.562, 12.657], [0.278, 0.039, 5.617], [2.464, 6.873, 5.884], [5.28, 0.694, 11.806], [0.528, 1.597, 7.806], [9.262, 5.719, 11.513], [1.073, 1.298, 6.276], [6.983, 5.413, 17.625], [8.746, 5.907, 16.043], [5.065, 5.581, 18.061], [2.668, 9.192, 22.078], [1.198, 9.195, 20.685], [1.509, 2.866, 12.548], [9.169, 9.204, 20.478], [2.67, 2.19, 22.078], [5.867, 9.11, 18.142], [0.324, 10.859, 18.741], [3.74, 1.376, 16.536], [1.523, 0.444, 22.499], [5.518, 0.458, 18.857], [2.669, 5.688, 22.076], [10.586, 3.942, 20.963], [5.943, 4.504, 15.064], [7.923, 5.694, 22.062], [3.967, 7.441, 22.448], [5.332, 7.443, 20.972], [9.565, 1.774, 17.363], [3.966, 0.442, 22.453], [4.62, 6.802, 16.441], [6.294, 9.57, 16.226], [0.546, 0.545, 14.429], [9.169, 2.193, 20.48], [10.587, 4.852, 17.937], [1.201, 5.691, 20.68], [5.33, 0.443, 20.975], [1.548, 4.411, 16.524], [5.116, 1.497, 14.304], [2.449, 3.235, 15.033], [1.559, 9.476, 16.342], [3.915, 9.197, 20.492], [5.205, 7.389, 18.907], [7.722, 8.134, 18.076], [5.458, 3.765, 18.933], [10.33, 8.5, 14.552], [6.444, 9.194, 20.679], [5.333, 3.942, 20.972], [7.579, 4.017, 16.091], [0.97, 2.365, 17.065], [6.447, 2.191, 20.686], [9.014, 2.552, 15.593], [10.588, 7.443, 20.961], [9.005, 6.01, 18.158], [9.22, 7.446, 22.43], [6.776, 0.441, 22.497], [7.922, 9.194, 22.064], [9.172, 5.695, 20.477], [3.044, 7.902, 16.089], [1.522, 3.943, 22.499], [9.218, 0.446, 22.441], [3.919, 2.19, 20.492], [8.299, 3.242, 17.987], [0.42, 2.565, 14.142], [10.22, 7.548, 18.694], [7.924, 2.192, 22.068], [10.584, 0.446, 20.965], [3.967, 3.938, 22.448], [4.716, 10.415, 15.521], [6.614, 2.135, 18.519], [6.447, 5.694, 20.678], [6.777, 3.946, 22.493], [1.525, 7.44, 22.494], [3.896, 9.376, 17.298], [9.217, 3.944, 22.434], [9.257, 9.332, 18.371], [3.918, 5.689, 20.492], [4.369, 3.192, 15.559], [1.2, 2.194, 20.683], [6.778, 7.445, 22.492], [8.111, 0.592, 18.366], [0.253, 4.435, 14.885], [1.652, 6.435, 15.869], [3.569, 4.421, 17.06], [3.895, 8.862, 14.603], [2.173, 0.612, 17.651], [9.716, 9.699, 12.189], [6.526, 7.347, 14.448], [9.478, 2.412, 12.738], [10.258, 6.429, 14.659]]}, "run_times": ["melt and quench of 2 cells with the learned potential PET-MAD, 64 runs (153 atoms): 2,117 to 4,718 s each on 4 vCPUs (AMD EPYC, Intel Xeon).", "r²SCAN relaxation, 128 runs (153 atoms): 93 to 873 s each on 16 vCPUs (AMD EPYC, Intel Xeon).", "HSE06 single point, 4 runs (153 atoms): 339 to 853 s each on 16 vCPUs (AMD EPYC, Intel Xeon)."]}